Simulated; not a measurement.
{"formula": "Cu2Te3", "space_group": "R-3m", "property": "band gap", "method": {"name": "HSE06, without phonons or spin–orbit coupling", "program": "dft", "known_error": "In our tests HSE06 closed several narrow gaps, of up to 0.3 eV, and an optical one of 0.75 eV. A zero can also be false where the real crystal has a lower symmetry."}, "notes": ["The calculation keeps the crystal's symmetry, so it could miss a gap that needs orbitals or charges to order, or atoms to pair."], "structure": {"cell": {"a": 3.925, "c": 24.858}, "sites": [["Cu", "6c", 0, 0, 0.3982], ["Te", "3a", 0, 0, 0], ["Te", "6c", 0, 0, 0.2156]], "relaxed_in": "r²SCAN+rVV10", "starting_structure": "a calculated one from the Alexandria database"}, "values": {"band_gap_eV": 0.0, "band_gap_with_spin_orbit_eV": null}, "ground_state": {"method": "r²SCAN+rVV10", "program": "dft", "energy_above_hull_meV_per_atom": 67, "band_gap_eV": 0.0, "band_gap_with_spin_orbit_eV": 0.0, "magnetic_order": "none"}, "notes_on_the_results": {"notes": ["HSE06 with spin–orbit coupling wasn't run, since so plain a metal would have no gap with it either."]}, "run_times": {"this_property": ["HSE06 single point with band energies (5 atoms, 196 k-points, bands at 8 k-points): 26 s on 16 vCPUs (AMD EPYC).", "HSE06 single point (5 atoms, 196 k-points): 12 s on 16 vCPUs (AMD EPYC).", "Together these used 10 vCPU-minutes."]}}